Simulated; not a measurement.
{"formula": "C13H21NO2S2", "space_group": "P2_1", "property": "relaxed structure and formation energy", "method": {"name": "r²SCAN+rVV10", "program": "dft", "known_error": "On molecular and organic crystals with hydrogen in our tests, none with a Hubbard U, it put 14 formation energies 0.1 eV per atom below their measured enthalpies, and made volumes 5% too small, on average. Its competing phases and elements may have used any of our builds. Put on one zero, their energies agreed within 0.13 meV per atom in nine of ten, but about one magnetic run in fifty ended in another state."}, "notes": ["The hull is built from a list of measured and predicted phases of these elements, in the same method. Most of those were relaxed by a learned potential and then loosely by DFT, which in a few left the potential's cell as it was.", "The formation energy leaves out zero-point energy, which matters with so much hydrogen, and in our tests those of compounds rich in N–H bonds lay 0.06 to 0.19 eV per atom below their measured enthalpies.", "The cohesive energy is relative to free atoms, and not to free molecules.", "An organic compound can lie far above the hull and still keep, since its bonds change only over high barriers.", "The groups are judged by their atoms' distances, and leave out bonds to metals.", "A label such as C1 counts that element's sites, in the structure's order.", "The formation energy is relative to graphite, H₂ molecules, O₂ molecules, N₂ molecules and orthorhombic S₈.", "Our list of phases has no other structure of this formula, so none was compared.", "In a crystal of molecules, the gap in r²SCAN+rVV10 was typically 35 to 45% narrower than by G₀W₀ in our tests."], "values": {"formation_energy_eV_per_atom": -0.182, "energy_above_hull_meV_per_atom": 146, "cohesive_energy_eV_per_atom": 4.44, "band_gap_eV": 4.2, "gap_is_direct": false, "least_direct_gap_eV": 4.25, "density_g_per_cm3": 1.38, "volume_Å3_per_atom": 8.88, "magnetic_order": "none", "covalent_groups_of_non_metals_per_formula_unit": {"C13H21NO2S2": 1}, "dimensions_of_bonding": 0, "is_polar": true, "nearest_neighbours_Å": {"H–O": 0.98, "H–N": 1.02, "C–H": 1.08, "C–C": 1.37, "O–S": 1.52, "C–S": 1.72}, "neighbours": {"C1": "1 H at 1.10 Å and 3 C (1 at 1.52, 1 at 1.53 and 1 at 1.54 Å)", "C2": "2 C at 1.38 and 1.49 Å (125° apart) and 1 S at 1.72 Å", "C3": "2 H at 1.10 Å (108° apart), 1 O at 1.42 Å and 1 C at 1.52 Å (O–C–C 109°)", "C4 and C6": "2 H at 1.09 to 1.10 Å (106 to 107° apart) and 2 C at 1.49 to 1.53 Å (C–C–C 108 to 111°)", "C5": "1 H at 1.10 Å, 1 N at 1.47 Å and 2 C at 1.51 and 1.54 Å", "C7": "3 C (1 at 1.38, 1 at 1.42 and 1 at 1.51 Å)", "C8, C11 and C12": "3 H at 1.09 to 1.10 Å and 1 C at 1.52 to 1.53 Å", "C9": "1 H at 1.08 Å, 1 C at 1.37 Å and 1 S at 1.72 Å (C–C–S 111°)", "C10": "1 H at 1.08 Å and 2 C at 1.37 and 1.42 Å (C–C–C 113°)", "C13": "3 C (2 at 1.52 and 1 at 1.53 Å) and 1 S at 1.86 Å", "H1, H2, H3, H4, H5, H6, H7, H9, H10, H11, H12, H13, H14, H15, H16, H18, H19, H20 and H21": "1 C at 1.08 to 1.10 Å", "H8": "1 O at 0.98 Å, facing 1 O at 1.77 Å (O–H···O 170°)", "H17": "1 N at 1.02 Å, facing 1 O at 1.90 Å (N–H···O 160°)", "O1": "1 H at 0.98 Å and 1 C at 1.42 Å", "O2": "1 S at 1.52 Å", "N": "1 H at 1.02 Å, 1 C at 1.47 Å and 1 S at 1.63 Å (C–N–S 119°)", "S1": "2 C at 1.72 Å (92° apart)", "S2": "1 O at 1.52 Å, 1 N at 1.63 Å (O–S–N 112°) and 1 C at 1.86 Å"}, "lowest_mixture_of_other_formulas": [{"formula": "CH4", "space_group": "I-43m", "share_of_atoms": 0.417, "formation_energy_eV_per_atom": -0.258, "structure_is_from": "the Materials Project"}, {"formula": "C", "share_of_atoms": 0.25}, {"formula": "H2O", "space_group": "R-3", "share_of_atoms": 0.154, "formation_energy_eV_per_atom": -1.067, "structure_is_from": "the Materials Project"}, {"formula": "(NH4)2S5", "space_group": "P2_1/c", "share_of_atoms": 0.144, "formation_energy_eV_per_atom": -0.3, "structure_is_from": "the Materials Project"}, {"formula": "(NH4)2S", "space_group": "Fm-3m", "share_of_atoms": 0.035, "formation_energy_eV_per_atom": -0.377, "structure_is_from": "OQMD"}], "energy_above_that_mixture_meV_per_atom": 146}, "structure": {"cell": {"a": 7.529, "b": 9.038, "c": 10.824, "beta": 109.84}, "sites": [["C", "2a", 0.0313, -0.0046, 0.1356], ["C", "2a", 0.0548, 0.4906, 0.6291], ["C", "2a", 0.1037, 0.9464, 0.0274], ["C", "2a", 0.1263, 0.0611, 0.3748], ["C", "2a", 0.139, 0.4024, 0.8633], ["C", "2a", 0.1889, 0.9898, 0.2688], ["C", "2a", 0.1808, 0.4233, 0.7375], ["C", "2a", 0.3182, 0, 0.7876], ["C", "2a", 0.3407, 0.3996, 0.589], ["C", "2a", 0.3458, 0.3728, 0.7144], ["C", "2a", 0.3955, 0.7923, 0.662], ["C", "2a", 0.3797, 0.5068, 0.2662], ["C", "2a", 0.4765, 0.9106, 0.7666], ["H", "2a", 0.0087, 0.4572, 0.0685], ["H", "2a", 0.0164, 0.6103, 0.886], ["H", "2a", 0.105, 0.1805, 0.3564], ["H", "2a", 0.1036, 0.2855, 0.8708], ["H", "2a", 0.2192, 0.0203, 0.0275], ["H", "2a", 0.2346, 0.0512, 0.472], ["H", "2a", 0.2287, 0.8743, 0.2945], ["H", "2a", 0.2609, 0.7811, 0.0065], ["H", "2a", 0.2148, 0.9275, 0.8069], ["H", "2a", 0.2462, 0.0624, 0.698], ["H", "2a", 0.3137, 0.0454, 0.2613], ["H", "2a", 0.2622, 0.44, 0.2731], ["H", "2a", 0.3083, 0.7138, 0.6924], ["H", "2a", 0.306, 0.8444, 0.5711], ["H", "2a", 0.3221, 0.5941, 0.1941], ["H", "2a", 0.3705, 0.08, 0.8672], ["H", "2a", 0.3828, 0.5252, 0.9732], ["H", "2a", 0.4457, 0.3732, 0.545], ["H", "2a", 0.4482, 0.5588, 0.362], ["H", "2a", 0.4644, 0.3203, 0.7881], ["H", "2a", 0.5069, 0.7309, 0.6408], ["O", "2a", 0.1683, 0.7977, 0.0502], ["O", "2a", 0.4432, 0.7243, 0.9478], ["N", "2a", 0.3046, 0.4347, 0.98], ["S", "2a", 0.136, 0.4877, 0.4986], ["S", "2a", 0.3985, 0.3018, 0.0833]], "relaxed_in": "r²SCAN+rVV10", "before_relaxation": {"source": "a measured one from the Crystallography Open Database", "space_group": "P2_1", "cell": {"a": 7.698, "b": 9.244, "c": 10.987, "beta": 110.05}, "sites": [["C", "2a", 0.0157, 0, 0.1416], ["C", "2a", 0.0707, 0.4882, 0.6277], ["C", "2a", 0.0873, 0.9571, 0.0343], ["C", "2a", 0.1072, 0.058, 0.3798], ["C", "2a", 0.1506, 0.4068, 0.8594], ["C", "2a", 0.169, 0.9935, 0.2732], ["C", "2a", 0.1924, 0.424, 0.7358], ["C", "2a", 0.3139, 0.0006, 0.7936], ["C", "2a", 0.353, 0.3969, 0.5924], ["C", "2a", 0.3559, 0.3727, 0.7143], ["C", "2a", 0.3889, 0.7909, 0.6754], ["C", "2a", 0.3897, 0.4998, 0.258], ["C", "2a", 0.4689, 0.9101, 0.7767], ["H", "2a", 0.0101, 0.4658, 0.048], ["H", "2a", 0.0356, 0.5972, 0.878], ["H", "2a", 0.0904, 0.1678, 0.3668], ["H", "2a", 0.1174, 0.3115, 0.8663], ["H", "2a", 0.1879, 0.0194, 0.0362], ["H", "2a", 0.2018, 0.0312, 0.4707], ["H", "2a", 0.2047, 0.8947, 0.2947], ["H", "2a", 0.235, 0.8128, 0.013], ["H", "2a", 0.2388, 0.9305, 0.8285], ["H", "2a", 0.2416, 0.0421, 0.7069], ["H", "2a", 0.2736, 0.0477, 0.2697], ["H", "2a", 0.2992, 0.4366, 0.2717], ["H", "2a", 0.3059, 0.732, 0.7023], ["H", "2a", 0.3229, 0.8342, 0.5931], ["H", "2a", 0.3299, 0.5654, 0.1885], ["H", "2a", 0.3645, 0.0814, 0.8621], ["H", "2a", 0.372, 0.5108, 0.97], ["H", "2a", 0.4394, 0.401, 0.5453], ["H", "2a", 0.4502, 0.5538, 0.3357], ["H", "2a", 0.4545, 0.3224, 0.7768], ["H", "2a", 0.4873, 0.732, 0.6678], ["O", "2a", 0.1495, 0.8115, 0.0533], ["O", "2a", 0.4334, 0.7391, 0.9615], ["N", "2a", 0.312, 0.4392, 0.9755], ["S", "2a", 0.1526, 0.4838, 0.4995], ["S", "2a", 0.4113, 0.3076, 0.0732]]}}, "measured": ["Measured at 153 K: a = 7.698 Å, b = 9.244 Å, c = 10.987 Å and β = 110.05° (Priede et al., The Journal of organic chemistry, 2014; COD 4029267). The relaxed volume is 5.7% smaller. In the measured cell, the relaxed fractional coordinates put every atom but H within 0.23 Å of its measured place, and every H within 0.38 Å. A measured place of H is often rough, above all where it was found with X-rays, which hardly see H and put it too near the atom that it is bonded to."], "notes_on_the_results": {"notes": ["DFT reaches this structure both by itself and after a learned potential has taken the relaxation's first steps. No distortion of lower symmetry was looked for, except any that an order of spins or orbitals brings, so the crystal may be unstable against one.", "Its volume ends 6% smaller than in the measured structure from which it began. The calculation leaves out thermal and zero-point expansion.", "The strongest bonds, judged by their lengths, form separate C₁₃H₂₁O₂NS₂ groups, and the shortest contact between those is H–O at 1.77 Å. Between atoms other than H it is O–O at 2.74 Å.", "No moments survive from a start with parallel spins.", "The band gap is indirect, from the zone-boundary point k = (0.5, 0, −0.5) to the zone-boundary point k = (0, 0, 0.5). The least direct gap lies at Γ. Here k is in the reciprocal axes of the conventional cell."]}, "run_times": {"relaxation_and_ground_state": ["The learned potential PET-MAD, first guess at the structure, which DFT may not use (78 atoms): 52 s on 4 vCPUs (AMD EPYC).", "r²SCAN+rVV10 single point, 2 runs (78 atoms, 18 k-points, spin-polarised): 30 to 32 s each on 16 vCPUs (Intel Xeon).", "r²SCAN+rVV10 relaxation, 4 runs (78 atoms): from 22 s (12 k-points, 7 steps) to 81 s (18 k-points, 16 steps) on 16 vCPUs (Intel Xeon), summing to 3.4 min.", "r²SCAN+rVV10 single point with band energies, 2 runs (78 atoms, 20 k-points): 54 s (bands at 46 k-points) and 88 s (bands at 63 k-points) on 16 vCPUs (Intel Xeon).", "Together these used 1.9 vCPU-hours."]}}